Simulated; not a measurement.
{"formula": "Bi4Ge3O12", "space_group": "I-43d", "property": "relaxed structure and ground state", "method": {"name": "r²SCAN+D4", "program": "dft", "in_general": "The crystal is relaxed with density functional theory in a plane-wave PAW code, using r²SCAN+D4, with spin. That is r²SCAN, a meta-GGA functional, with the D4 correction for dispersion forces. DFT starts from a learned potential's guess (PET-MAD or PET-OMat) where that lies near the starting structure, and from the starting structure too where the guess goes far. A few collinear magnetic orders are tried wherever a moment survives, and the relaxation keeps the starting symmetry unless such an order lowers it. All this is at 0 K, for perfectly ordered crystals, without zero-point energy, spin–orbit coupling or a Hubbard U. D4 adds an attraction between pairs of atoms, whose strength goes by their elements, their numbers of neighbours and their estimated charges, and a term for triples. For many elements the pairs' strength can change abruptly with the number of neighbours, which put steps of up to 40 meV per atom in the energies of their measured crystals as we scaled the cells. Such steps turned up with Be, Na, Mg, K, Ca, Cr, Mn, Fe, Co, Ni, Rb, Sr, Tc, Ru, Pd, In, Sn, Cs, Ba, Eu, Re, Os, Tl and Pb, though seldom with some of them. Smaller ones, of up to about 7 meV per atom, also turned up with some of the other elements, most often Mo and W.", "caveats": ["Spin–orbit coupling, which is left out, may narrow this gap. In our tests on 266 insulators with bismuth, pooled over methods from PBE and r²SCAN to hybrids and G₀W₀, it took 0.45 eV off the gap in the median, and up to 1.7."]}, "structure": {"cell": {"a": 10.491}, "sites": [["Bi", "16c", 0.0853, 0.0853, 0.0853], ["Ge", "12a", 0.375, 0, 0.25], ["O", "48e", 0.0383, 0.1242, 0.6798]], "relaxed_in": "r²SCAN+D4", "starting_structure": "a measured one from the Crystallography Open Database", "before_relaxation": {"space_group": "I-43d", "cell": {"a": 10.524}, "sites": [["Bi", "16c", 0.0875, 0.0875, 0.0875], ["Ge", "12a", 0.375, 0, 0.25], ["O", "48e", 0.0377, 0.1233, 0.6805]]}}, "values": {"volume_Å3_per_atom": 15.19, "density_g_per_cm3": 7.17, "formation_energy_eV_per_atom": -1.646, "band_gap_eV": 4.2, "least_direct_gap_eV": 4.23, "magnetic_order": "none"}, "measured": ["Measured at an unlisted temperature: a = 10.524 Å (Kristallografiya 35, 361, 1990; COD 1536787). The relaxed volume is 0.9% smaller. In the measured cell, the relaxed fractional coordinates put every atom within 0.04 Å of its measured place."], "notes_on_the_results": {"notes": ["Relaxed Bi₄Ge₃O₁₂: space group I-43d, 38 atoms in the primitive cell, 15.19 Å³ per atom, 7.17 g/cm³", "Neighbours: Bi has 6 O (3 at 2.18 and 3 at 2.59 Å). Ge has 4 O at 1.75 Å [GeO₄ tetrahedron, angles 106 to 117°]. O has 1 Ge at 1.75 Å and 2 Bi at 2.18 and 2.59 Å. The shortest Bi–Ge distance is 3.61 Å and Bi–Bi 3.89 Å.", "Formation energy: −1.646 eV per atom, from rhombohedral Bi (space group R-3m), Ge (space group Fd-3m) and O₂ molecules.", "Magnetism: no moments survive from a start with parallel spins.", "Band gap (r²SCAN+D4): 4.20 eV, indirect, from H to a point near k = (0.73, 0.07, 0). At their nearest, the two edges' k-points lie 0.16 Å⁻¹ apart. The least direct gap is 4.23 eV, at a point near k = (0.8, 0, 0). Spin–orbit coupling, which is left out, may narrow this gap. In our tests on 266 insulators with bismuth, pooled over methods from PBE and r²SCAN to hybrids and G₀W₀, it took 0.45 eV off the gap in the median, and up to 1.7. Here k is in the reciprocal axes of the conventional cell."]}, "run_times": {"this_calculation": ["The learned potential PET-MAD, first guess at the structure, which DFT may not use (38 atoms): 11 s on 4 vCPUs (AMD EPYC).", "r²SCAN+D4 single point, 2 runs (38 atoms): 34 s (4×4×4 k-mesh) and 2.0 min (3×3×3 k-mesh, spin-polarised) on 4 vCPUs.", "r²SCAN+D4 relaxation (38 atoms, 3×3×3 k-mesh, 6 steps): 33 s on 16 vCPUs (AMD EPYC).", "r²SCAN+D4 single point with band energies, 2 runs (38 atoms, 3×3×3 k-mesh): 16 s (bands at 11 k-points) and 31 s (bands at 23 k-points) on 16 vCPUs (AMD EPYC).", "Together these used 32 vCPU-minutes."]}}